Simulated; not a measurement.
{"formula": "HgBeS2", "space_group": "Pna2_1", "property": "point defect", "of": {"defect": "Al on Be's site"}, "method": {"name": "DD-RSH-CAM supercell at one k-point, with the atoms held where r²SCAN left them after a search in PBEsol, and corrected for its size", "program": "VASP 6.6.1, with our DFT code for the band gap and the permittivities, and pydefect 0.10.1 for the correction", "known_error": "Seventeen donors' levels were 0.19 eV from measured ones on average, but the six deeper than 0.1 eV were 0.4 off and the worst 1.7."}, "notes": ["Charges from +1 to −1 were calculated, in a supercell of 64 atoms whose images lie 11.8 Å apart. There, at one mean-value k-point, away from Γ, VASP relaxed twelve defect structures with PBEsol, and then, with r²SCAN, the best at each charge that the defect held. A relaxation stops, often at its first step in the second functional, once it is predicted to gain under 4 meV more in the first or 8 meV in the second, and that gain is counted. One that runs out of steps may have up to 50 meV left. The size correction (after Kumagai and Oba) uses a static permittivity of 12.7 to 13.5 by axis.", "VASP then ran DD-RSH-CAM on three of the defect's structures and on the perfect cell, with the atoms held. Those are the states that were stable in r²SCAN or might become so, and the hybrid hasn't tested any other charge. The valence-band top is the perfect cell's highest level, moved by r²SCAN's step from its k-point to the true top, and the gap of 2.9 eV is DD-RSH-CAM's by our DFT code. These values leave out spin–orbit coupling, which hardly changes the ground state's gap. DD-RSH-CAM's share of exact exchange falls from 100% at short range to 15% at long range, which is the inverse of the crystal's electronic permittivity, and is half way between at 0.4 Å.", "Only the nearest neighbours are listed, so longer bonds may be left out.", "A shallow level's depth isn't the hybrid's own, since the model takes its mass and permittivity from the study in r²SCAN.", "The remaining notes are on the crystal's structure and ground state.", "The gap in r²SCAN is typically 20 to 30% too narrow, by our tests."], "values": {"host_band_gap_eV": 2.95, "stable_charges": [1, 0], "transition_levels": [{"charges": "+1/0", "above_valence_band_eV": 2.93, "below_conduction_band_eV": 0.02, "kind": "shallow donor"}]}, "structure": {"cell": {"a": 6.446, "b": 7.65, "c": 6.249}, "sites": [["Hg", "4a", 0.0867, 0.1249, 0], ["Be", "4a", 0.0701, 0.6254, 0.0065], ["S", "4a", 0.0507, 0.5936, 0.6683], ["S", "4a", 0.1122, 0.1553, 0.5956]], "relaxed_in": "r²SCAN", "starting_structure": "a calculated one from the Alexandria database"}, "ground_state": {"method": "r²SCAN", "program": "our DFT code", "energy_above_hull_meV_per_atom": 44, "magnetic_order": "none"}, "notes_on_the_results": {"notes": ["As the Fermi level rises through the gap, the defect's charge goes from +1 to 0. (+1/0) is shallow: no deeper state of its electron was found, and a hydrogen-like model with a calculated band mass of 0.26 free-electron masses binds it by roughly 0.021 eV. No negative state was found to be stable in the gap (though the crossing (+1/−1) lies only 0.17 eV inside the conduction band).", "Counting from the valence-band top, the study from r²SCAN's energies, in HSE06's gap of 2.6 eV, has (+1/0) shallow, about 0.021 eV from the conduction-band bottom by a hydrogen-like model.", "At a charge of +1, it has 4 S at 2.23 Å, where Be had 4 S at 2.11 to 2.13 Å.", "In DD-RSH-CAM some of the charge is in a band at a charge of 0, so that state is left out.", "These further numbers aren't settled. A state at a charge of 0 isn't counted, since some of the charge is in a band. If it is counted, then by DD-RSH-CAM's own states, at +1, 0 and −1, (+1/0) lies 0.36 eV inside the conduction band. The energy of so spread an electron depends on the cell. At its one k-point, the perfect crystal's lowest empty level lies 0.80 eV above the conduction-band bottom, and the electron gains up to 0.26 eV by exchange with itself."]}, "run_times": {"this_property": ["Our DFT code, r²SCAN DFPT permittivity and Born charges with their ground state (16 atoms, 54 k-points, further k-points of its own for the field's response): 35 s on 16 vCPUs (AMD EPYC).", "Our DFT code, RPA@r²SCAN dielectric matrix at one q-point with its ground state (16 atoms, 2 k-points, 1,285 empty bands, 150 eV screening cutoff): 27 s on 16 vCPUs (AMD EPYC).", "Our DFT code, DD-RSH-CAM single point (16 atoms, 36 k-points): 72 s on 16 vCPUs (AMD EPYC).", "Our DFT code, r²SCAN single point (16 atoms, 36 k-points): 13 s on 4 vCPUs (AMD EPYC).", "Our DFT code, HSE06 single point (16 atoms, 36 k-points): 59 s on 16 vCPUs (AMD EPYC).", "Our DFT code, r²SCAN single point with band energies (16 atoms, 64 k-points, bands at 4 k-points): 16 s on 4 vCPUs (AMD EPYC).", "Our DFT code, r²SCAN DFPT Γ-point phonons, permittivity and Born charges with their ground state (16 atoms, 54 k-points, further k-points of its own for the field's response): 54 s on 16 vCPUs (AMD EPYC).", "pydefect, finite-size charge corrections, 18 runs: 2 to 3 s each on 4 vCPUs, summing to 38 s.", "Its runs, timed or not, include those on the perfect crystal, and the semilocal search for the defect's structures."]}}